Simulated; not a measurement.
{"formula": "C16H4AgCl4N8", "space_group": "I4_1/a", "property": "Bader charges", "method": {"name": "r²SCAN+rVV10, with Bader's analysis of the density", "program": "our DFT code", "known_error": "In our tests on over 100 crystals, our DFT code's and VASP's mean charges of an element differed by 0.01 e in the median, and by about 0.3 e at most, in perchlorates, where our DFT code's match a calculation with all the electrons."}, "notes": ["Sites are numbered by element in the order of the structure's list, and are given only where an element's atoms differ by 0.05 e or more.", "A Bader charge is not an oxidation state: in a salt it's usually smaller, and in an alloy it also counts how the atoms share the space.", "Our own script averages the atoms' charges, and gives any maximum of the density on a bond between two like atoms of a non-metal or metalloid to those atoms.", "Electrons between the atoms, as in an electride, count as an atom's unless the density has a maximum there."], "structure": {"origin_choice": 2, "cell": {"a": 22.134, "c": 3.663}, "sites": [["Ag", "4a", 0, 0.25, 0.125], ["C", "16f", 0.021, 0.0574, 0.8972], ["C", "16f", 0.0383, 0.4616, 0.7928], ["C", "16f", 0.0581, 0.0209, 0.0945], ["C", "16f", 0.0606, 0.3743, 0.4864], ["N", "16f", 0.0536, 0.3251, 0.3775], ["N", "16f", 0.0752, 0.4281, 0.5916], ["H", "16f", 0.0359, 0.1021, 0.8168], ["Cl", "16f", 0.1291, 0.0443, 0.2115]], "relaxed_in": "r²SCAN+rVV10", "starting_structure": "a measured one from the Crystallography Open Database"}, "values": {"mean_charges_e": {"Ag": 0.84, "C": 0.62, "N": -1.34, "H": 0.14, "Cl": -0.15}, "charges_of_unlike_sites_e": {"C1": 0.03, "C2": 0.65, "C3": 0.08, "C4": 1.73}, "mean_basin_volumes_Å3": {"Ag": 19.0, "C": 8.0, "N": 17.3, "H": 5.1, "Cl": 29.9}}, "ground_state": {"method": "r²SCAN+rVV10", "program": "our DFT code", "energy_above_hull_meV_per_atom": 403, "magnetic_order": "none"}, "notes_on_the_results": {"notes": ["The basins leave out 5% of the cell, where the density is under 0.001 electrons per bohr³.", "The remaining notes are on the crystal's structure and ground state.", "The ground state's Fermi level lies about 0.2 eV above a gap of about 0.4 eV, with 2 electrons between them for every 66 atoms, and about 0.8 eV below a gap of about 2.2 eV, with 6 holes between them for every 66 atoms."]}, "run_times": {"this_property": ["Our DFT code, r²SCAN+rVV10 single point with Bader charges (66 atoms, 135 k-points): 68 s on 16 vCPUs (AMD EPYC)."]}}